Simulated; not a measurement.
{"formula": "HgB4O7", "space_group": "Pmn2_1", "property": "Pockels effect", "method": {"name": "r²SCAN perturbation theory for χ⁽²⁾, the Raman tensors, the Born charges and the vibrations at Γ, in a clamped cell at 0 K and at low optical frequency", "program": "The DFT code, with our own scripts for combining those by Veithen, Gonze and Ghosez's formula", "known_error": "In our tests on ten bulk crystals with gaps over 1.5 eV in r²SCAN, a main entry was typically 16% from the measured one and 0.6 to 1.3 times it, but three or four times off against films of AlN and GaN, and other entries were rougher."}, "notes": ["r is in Voigt's notation, with x, y and z along a, b and c. Symmetry gives the entries that aren't listed, and all change sign in the inverted crystal.", "Each largest value is over all polarisations of the light and directions of the field. The field's sense, which isn't given, is the one that makes r positive, and its parts' signs follow that.", "A field E changes the refractive index n by −n³rE/2.", "The tests that give the known error had no compound of Hg.", "The values leave out spin–orbit coupling.", "The remaining notes are on the crystal's structure and ground state.", "The measured crystal that matches it was made under high pressure, and may be only metastable at normal pressure.", "A real form can lie above another if it is made at high pressure or temperature. DFT can also misrank two forms, as r²SCAN puts rutile above anatase, and hcp Co above bcc.", "The gap in r²SCAN is typically 20 to 30% too narrow, by our tests."], "structure": {"cell": {"a": 10.678, "b": 4.39, "c": 4.193}, "sites": [["Hg", "2a", 0, 0.1805, 0], ["B", "4b", 0.1204, 0.6734, 0.4933], ["B", "4b", 0.249, 0.8258, 0.9717], ["O", "2a", 0, 0.7742, 0.3846], ["O", "4b", 0.1343, 0.7287, 0.8321], ["O", "4b", 0.1398, 0.3535, 0.4192], ["O", "4b", 0.2227, 0.8646, 0.3283]], "relaxed_in": "r²SCAN", "starting_structure": "a measured one from the Crystallography Open Database"}, "values": {"largest_r_pm_per_V": 4.92, "largest_n3r_pm_per_V": 39.5, "largest_n3r_over_the_permittivity_along_the_field_pm_per_V": 2.97, "of_the_largest_r": {"light_polarised": "at θ = 49° from z and φ = 90° from x", "field": "at θ = 40° from z and φ = 90° from x", "electrons_part_pm_per_V": 1.42, "ions_part_pm_per_V": 3.5, "clamped_permittivity_along_the_field": 13.4, "vibrations_that_give_most": [{"frequency_cm-1": 100, "part_pm_per_V": 3.04, "kinetic_energy": "43% on Hg, 43% on O and 14% on B"}, {"frequency_cm-1": 91, "part_pm_per_V": 1.06, "kinetic_energy": "43% on Hg, 42% on O and 15% on B"}]}, "r_pm_per_V": {"r13": 4.48, "r23": 4.12, "r33": 3.3, "r42": 3.2, "r51": 1.99}, "electrons_parts_pm_per_V": {"r13": 1.19, "r23": 1.69, "r33": -1.26, "r42": 1.71, "r51": 1.18}, "ions_parts_pm_per_V": {"r13": 3.29, "r23": 2.43, "r33": 4.56, "r42": 1.49, "r51": 0.81}, "refractive_indices_for_light_polarised": {"along a": 1.982, "along b": 2.005, "along c": 1.996}}, "ground_state": {"method": "r²SCAN", "program": "dft", "energy_above_hull_meV_per_atom": 34, "magnetic_order": "none"}, "notes_on_the_results": {"notes": ["The electrons' response keeps r²SCAN's own gap, which is about 2.4 eV on its k-mesh, though a mesh can miss the band edges. The cell is clamped, as above its acoustic resonances, so the part that a piezoelectric strain adds is left out.", "The product n³r is largest for about the same light and field as r.", "The ratio of n³r to the clamped permittivity along the field is largest for about the same light and field as r.", "The remaining notes are on the crystal's structure and ground state.", "The crystal lies 34 meV per atom above another structure of this formula, one from the Materials Project in space group Pbca."]}, "run_times": {"this_property": ["r²SCAN DFPT Raman tensors and χ⁽²⁾ with their ground state (24 atoms, 108 k-points, further k-points of its own for the field's response): 5.3 min on 16 vCPUs (Intel Xeon).", "r²SCAN DFPT Γ-point phonons, permittivity and Born charges with their ground state (24 atoms, 80 k-points, further k-points of its own for the field's response): 72 s on 16 vCPUs (AMD EPYC).", "Together these used 1.7 vCPU-hours."]}}